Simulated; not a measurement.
{"formula": "NiCrTe2", "space_group": "P2_1/c", "property": "orbital make-up of the electronic states", "method": {"name": "r²SCAN+rVV10, with Löwdin's projections of the states", "program": "our DFT code", "known_error": "In our tests on 61 crystals, our DFT code and VASP agreed within 0.05 eV on a centre and 1 point on a share nine times in ten, but another choice of orbitals often changes a share by 10 to 60% of itself, and typically moves a centre by 0.1 eV, or by 0.3 for an early metal's d and 0.7 for a metal's p."}, "notes": ["Our DFT code projects the states on free atoms' orbitals, made orthogonal by Löwdin's method, and our own script averages over energy, so counts and shares are approximate.", "A shell's centre is the mean energy of the middle 80% of its filled states, over all its element's atoms, and its marks are the means around their 10% and 90% points. Its count includes its share of the bonds, so a formally empty shell has one too.", "Energies are from the Fermi level, and states are counted down to −12 eV, or −17 for Cr 3d, Te 5s and Te 5p. A shell may have gaps between its marks, so its centre is a mean and needn't be a level. Weight in a distant band can pull a mark far out, and the centre too.", "Densities of states are of both spins, and are converged to about 5%, except beside narrow peaks and in dips. Those at the Fermi level are averaged over about 0.1 eV, so beside a steep edge they take in its tail.", "The rest of the states lies in shells that aren't named, such as most elements' outer s, or in no orbital, as between the atoms. Most metals' empty p shells aren't projected on, so their neighbours' counts and shares take in part of that weight.", "These states are calculated without spin–orbit coupling, which would split Te 5p.", "The remaining notes are on the crystal's structure and ground state.", "r²SCAN+rVV10 can give a metal moments that are too large, or that the real one lacks, and can choose the wrong order."], "caution": "The crystal's structure or ground state is in some doubt; see the notes after the results.", "structure": {"cell": {"a": 8.124, "b": 6.195, "c": 7.882, "beta": 116.54}, "sites": [["Ni", "4e", 0.1138, 0.1508, 0.0584], ["Cr", "4e", 0.0306, 0.5288, 0.8159], ["Te", "4e", 0.2177, 0.7586, 0.1468], ["Te", "4e", 0.3062, 0.236, 0.8945]], "relaxed_in": "r²SCAN+rVV10", "starting_structure": "a calculated one from the Alexandria database"}, "values": {"filled_shells": {"Ni 3d": {"electrons_per_atom": 8.9, "centre_eV": -2.12, "lower_mark_eV": -3.9, "upper_mark_eV": -0.8}, "Cr 3d": {"electrons_per_atom": 5.0, "centre_eV": -2.22, "lower_mark_eV": -4.6, "upper_mark_eV": -0.8}, "Te 5s": {"electrons_per_atom": 1.8, "centre_eV": -11.71, "lower_mark_eV": -12.7, "upper_mark_eV": -7.0}, "Te 5p": {"electrons_per_atom": 4.3, "centre_eV": -3.5, "lower_mark_eV": -5.7, "upper_mark_eV": -0.9}}, "states_at_the_fermi_level_per_eV_per_atom": 0.28, "mean_states_per_eV_per_atom_in_ranges_from_the_fermi_level": {"−1.5 to 0 eV": 1.0, "−0.3 to 0 eV": 0.4, "0 to 0.3 eV": 0.65, "0 to 1.5 eV": 0.5}, "shares_at_the_fermi_level_percent": {"Te 5p": 35, "Cr 3d": 31, "Ni 3d": 29, "Te 5s": 1, "the rest": 5}, "states_at_the_fermi_level_per_eV_per_atom_of_its_element": {"Ni 3d": 0.32, "Cr 3d": 0.34, "Te 5s": 0.005, "Te 5p": 0.19}}, "ground_state": {"method": "r²SCAN+rVV10", "program": "our DFT code", "energy_above_hull_meV_per_atom": 74, "magnetic_order": "antiferromagnetic"}, "notes_on_the_results": {"notes": ["Within 1.5 eV of the Fermi level the density of states, per eV and atom and averaged over about 0.1 eV, is highest (1.60) at −1.35 eV. Within 1.5 eV of the Fermi level it is lowest (0.11) at the upper end of that range.", "The remaining notes are on the crystal's structure and ground state.", "Against the structure on which the magnetic orders were first compared, the lowest one's relaxation strains the crystal by up to 3.1% and shifts atoms by up to 0.09 Å."]}, "run_times": {"this_property": ["Our DFT code, r²SCAN+rVV10 single point with density of states (16 atoms, 150 k-points, 990-point k-mesh for the density of states, spin-polarised): 7.0 min on 16 vCPUs (AMD EPYC)."]}}